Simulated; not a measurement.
{"formula": "La2Ni2GeSi", "space_group": "P4mm", "property": "Bader charges", "method": {"name": "r²SCAN, with Bader's analysis of the density", "program": "our DFT code", "known_error": "In our tests on over 100 crystals, our DFT code's and VASP's mean charges of an element differed by 0.01 e in the median, and by about 0.3 e at most, in perchlorates, where our DFT code's match a calculation with all the electrons."}, "notes": ["A Bader charge is not an oxidation state: in a salt it's usually smaller, and in an alloy it also counts how the atoms share the space.", "Our own script averages the atoms' charges, and gives any maximum of the density on a bond between two like atoms of a non-metal or metalloid to those atoms.", "Electrons between the atoms, as in an electride, count as an atom's unless the density has a maximum there."], "structure": {"cell": {"a": 4.212, "c": 6.96}, "sites": [["La", "1a", 0, 0, 0], ["La", "1b", 0.5, 0.5, 0.3879], ["Ni", "2c", 0.5, 0, 0.7004], ["Ge", "1a", 0, 0, 0.5172], ["Si", "1b", 0.5, 0.5, 0.8599]], "relaxed_in": "r²SCAN", "starting_structure": "a calculated one from the Open Quantum Materials Database"}, "values": {"mean_charges_e": {"La": 1.28, "Ni": -0.48, "Ge": -0.91, "Si": -0.71}, "mean_basin_volumes_Å3": {"La": 25.0, "Ni": 13.9, "Ge": 23.5, "Si": 22.1}}, "ground_state": {"method": "r²SCAN", "program": "our DFT code", "energy_above_hull_meV_per_atom": 63, "magnetic_order": "none"}, "run_times": {"this_property": ["Our DFT code, r²SCAN single point with Bader charges (6 atoms, 720 k-points): 40 s on 4 vCPUs (Intel Xeon)."]}}